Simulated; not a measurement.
{"formula": "MgTaSn", "space_group": "P4/nmm", "property": "Bader charges", "method": {"name": "r²SCAN, with Bader's analysis of the density", "program": "our DFT code", "known_error": "In our tests on over 100 crystals, our DFT code's and VASP's mean charges of an element differed by 0.01 e in the median, and by about 0.3 e at most, in perchlorates, where our DFT code's match a calculation with all the electrons."}, "notes": ["A Bader charge is not an oxidation state: in a salt it's usually smaller, and in an alloy it also counts how the atoms share the space.", "Our own script averages the atoms' charges, and gives any maximum of the density on a bond between two like atoms of a non-metal or metalloid to those atoms.", "Electrons between the atoms, as in an electride, count as an atom's unless the density has a maximum there.", "The values leave out spin–orbit coupling.", "The remaining notes are on the crystal's structure and ground state.", "r²SCAN puts grey tin, the reference for Sn, about 0.1 eV per atom too far below white tin, the metal (against the real difference in Mehl et al., arXiv:2010.07168). So a metal's formation energy can be about 0.1 eV too high for each Sn atom, as our fit to measured intermetallics also finds, with a wide scatter. That changes its energy above the hull only where elemental Sn is a competing phase."], "structure": {"origin_choice": 2, "cell": {"a": 4.145, "c": 7.336}, "sites": [["Mg", "2c", 0.25, 0.25, 0.3209], ["Ta", "2a", 0.75, 0.25, 0], ["Sn", "2c", 0.25, 0.25, 0.7174]], "relaxed_in": "r²SCAN", "starting_structure": "a calculated one from the Alexandria database"}, "values": {"mean_charges_e": {"Mg": 1.56, "Ta": 0.06, "Sn": -1.63}, "mean_basin_volumes_Å3": {"Mg": 6.5, "Ta": 20.9, "Sn": 35.6}}, "ground_state": {"method": "r²SCAN", "program": "our DFT code", "energy_above_hull_meV_per_atom": 49, "magnetic_order": "none"}, "run_times": {"this_property": ["Our DFT code, r²SCAN single point with Bader charges (6 atoms, 720 k-points): 19 s on 4 vCPUs (AMD EPYC)."]}}